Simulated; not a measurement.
{"formula": "PbHfGeO5", "space_group": "C2/c", "property": "electric field gradients and quadrupole couplings", "method": {"name": "r²SCAN", "program": "dft", "known_error": "In our tests on 74 crystals, 83 quadrupole couplings of various elements lay typically 10% from the measured ones, and within 25% four times in five, though small ones can be far off."}, "notes": ["The gradients are for atoms at rest. Vzz is the tensor's principal value of largest size. A coupling is the size of eQVzz/h, for the isotope's tabulated quadrupole moment Q (Stone, IAEA, INDC(NDS)-0833, 2021). A site's number counts its element's sites in the structure's order.", "Spin–orbit coupling is left out, which can move the gradients at and beside Pb and Hf. In our tests it moved some heavy elements' by next to nothing, and Bi's in Bi₂Se₃ by over half.", "We haven't compared a gradient at Pb with measurement, so the known error doesn't cover it.", "The remaining notes are on the crystal's structure and ground state.", "The gap in r²SCAN is typically 20 to 30% too narrow, by our tests.", "With spin–orbit coupling a gap in r²SCAN is usually too narrow, so it needn't be nearer the real one than the gap without."], "caution": "Some of these results are doubtful; see the notes after them.", "structure": {"cell": {"a": 7.032, "b": 9.385, "c": 7.572, "beta": 114.18}, "sites": [["Pb", "4e", 0, 0.3213, 0.25], ["Hf", "4a", 0, 0, 0], ["Ge", "4e", 0, 0.6828, 0.25], ["O", "4e", 0, 0.0743, 0.25], ["O", "8f", 0.0988, 0.208, 0.6154], ["O", "8f", 0.193, 0.4279, 0.9126]], "relaxed_in": "r²SCAN", "starting_structure": "a calculated one from the Alexandria database"}, "values": {"sites": {"Pb": {"Vzz_1e21_V_per_m2": -31.5, "asymmetry": 0.89}, "Hf": {"Vzz_1e21_V_per_m2": -31.1, "asymmetry": 0.59, "isotope": "177Hf", "quadrupole_coupling_size_MHz": 2535, "highest_NQR_line_MHz": 523}, "Ge": {"Vzz_1e21_V_per_m2": 2.31, "asymmetry": 0.12, "isotope": "73Ge", "quadrupole_coupling_size_MHz": 10.9, "highest_NQR_line_MHz": 1.82}, "O1": {"Vzz_1e21_V_per_m2": 3.08, "asymmetry": 0.11, "Vzz_axis": "along b", "isotope": "17O", "quadrupole_coupling_size_MHz": 1.91, "highest_NQR_line_MHz": 0.571}, "O2": {"Vzz_1e21_V_per_m2": 8.24, "asymmetry": 0.07, "Vzz_axis": "towards a neighbouring Ge", "isotope": "17O", "quadrupole_coupling_size_MHz": 5.1, "highest_NQR_line_MHz": 1.53}, "O3": {"Vzz_1e21_V_per_m2": 9.02, "asymmetry": 0.13, "Vzz_axis": "towards a neighbouring Ge", "isotope": "17O", "quadrupole_coupling_size_MHz": 5.58, "highest_NQR_line_MHz": 1.67}}}, "ground_state": {"method": "r²SCAN", "program": "dft", "energy_above_hull_meV_per_atom": 12, "magnetic_order": "none"}, "notes_on_the_results": {"notes": ["By Löwdin's projections, O1's p orbital along the axis of Vzz holds 1.62 electrons, and the two across it 1.70 each on average; O2's p orbital along the axis of Vzz holds 1.55 electrons, and the two across it 1.75 each on average; O3's p orbital along the axis of Vzz holds 1.54 electrons, and the two across it 1.76 each on average. These counts move charge from anions to cations, so they compare only between sites with like neighbours, and to about 0.03 electron. In our tests such counts followed large changes of a gradient, but not always those of about 10%.", "Where the asymmetry is near 1, Vzz's sign and axis say little."]}, "run_times": {"this_property": ["r²SCAN single point with electric field gradients (16 atoms, 180 k-points): 10 s on 16 vCPUs (Intel Xeon).", "r²SCAN single point (16 atoms, 180 k-points): 25 s on 16 vCPUs (Intel Xeon).", "Together these used 9.3 vCPU-minutes."]}}